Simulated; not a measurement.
{"formula": "Co3Mn3Sn2O16", "space_group": "Cm", "property": "band gap and magnetic moments under pressure", "method": {"name": "r²SCAN+U (U = 2.3 eV on Co and 1.7 eV on Mn), from cells of slightly less and more volume with the shape and atoms relaxed, at 0 K", "program": "dft", "known_error": "In our tests of r²SCAN on nine mostly stiff crystals without moments, the gap's dE/d ln V was on average 1.0 eV from the measured one and its dE/dP 7 meV per GPa, though a soft crystal's error per GPa can be many times that, and those tests say nothing of a magnet's slopes."}, "notes": ["The slopes leave out spin–orbit coupling, which can change them.", "The remaining notes are on the crystal's structure and ground state.", "In our tests on oxides, the gap in r²SCAN with a U missed measured ones by 0.5 eV on average, and was about as often too wide as too narrow.", "r²SCAN+U can choose the wrong magnetic order, or give one to a crystal that really has none."], "caution": "Some of these results are doubtful; see the notes after them.", "structure": {"cell": {"a": 9.789, "b": 5.664, "c": 9.29, "beta": 90.96}, "sites": [["Co", "2a", 0, 0, 0], ["Co", "4b", 0.0834, 0.2509, 0.4992], ["Mn", "2a", 0.335, 0, 0.4955], ["Mn", "4b", 0.2508, 0.2516, 0.9959], ["Sn", "2a", 0.5018, 0, 0.2204], ["Sn", "2a", 0.8351, 0, 0.7184], ["O", "2a", 0.0096, 0, 0.6008], ["O", "2a", 0.1657, 0, 0.3954], ["O", "2a", 0.1659, 0, 0.8952], ["O", "2a", 0.3265, 0, 0.1066], ["O", "2a", 0.5007, 0, 0.603], ["O", "2a", 0.6506, 0, 0.3883], ["O", "2a", 0.6831, 0, 0.8785], ["O", "2a", 0.8337, 0, 0.1027], ["O", "4b", 0.0876, 0.2371, 0.1038], ["O", "4b", 0.2456, 0.2373, 0.6043], ["O", "4b", 0.411, 0.2762, 0.8834], ["O", "4b", 0.4272, 0.2271, 0.382]], "relaxed_in": "r²SCAN+U (U = 2.3 eV on Co and 1.7 eV on Mn)", "starting_structure": "a calculated one from the Alexandria database"}, "values": {"gap_slope_with_pressure_meV_per_GPa": -1.7, "gap_slope_with_log_volume_eV": 0.25, "least_direct_gap_slope_with_log_volume_eV": 0.35, "log_moment_slope_with_log_volume": 0.57, "hydrostatic_bulk_modulus_GPa": 146}, "ground_state": {"method": "r²SCAN+U", "program": "dft", "energy_above_hull_meV_per_atom": 133, "band_gap_eV": 1.56, "band_gap_with_spin_orbit_eV": 1.55, "magnetic_order": "antiferromagnetic"}, "notes_on_the_results": {"notes": ["With 2% less and more volume (steps of 0.02 in ln V), and the shape and atoms relaxed, in the same magnetic order, the pressure changes by +3.03 and −2.80 GPa, which is a bulk modulus of 146 GPa. Each 1% of volume changes a by 0.27%, b by 0.27% and c by 0.45%, and the angles too.", "The r²SCAN+U gap changes by −6 meV when squeezed and by +4 meV when stretched, so dE/d ln V is 0.25 eV and dE/dP is −1.7 meV per GPa.", "The least direct gap changes by −8 meV when squeezed and by +6 meV when stretched, so its dE/d ln V is 0.35 eV and its dE/dP is −2.4 meV per GPa.", "The integral of the spin density's size, which is 0.58 μB per atom, changes by −1.09% when squeezed and by +1.19% when stretched, so d ln m/d ln V is 0.57.", "A slope of under 1 eV in the volume is within the method's error, so even its sign is unsure."]}, "run_times": {"this_property": ["r²SCAN+U relaxation in a fixed cell, 7 runs (48 atoms, 80 k-points, spin-polarised): from 2.5 min (2 steps) to 8.5 min (5 steps) on 16 vCPUs, summing to 41 min.", "r²SCAN+U single point with band energies, 3 runs (48 atoms, 80 k-points, spin-polarised): from 99 s (bands at 72 k-points) to 2.7 min (bands at 38 k-points) on 16 vCPUs, summing to 6.3 min.", "Together these used 13 vCPU-hours."]}}